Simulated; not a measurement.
{"formula": "Sc3ZrNi4", "space_group": "R-3m", "property": "relaxed structure and formation energy", "method": {"name": "r²SCAN", "program": "dft", "known_error": "On alloys and other crystals with few anions or none in our tests, it missed measured formation enthalpies by 0.05 eV per atom and volumes by 1.5% on average. Its competing phases and elements may have used any of our builds. Put on one zero, their energies agreed within 0.13 meV per atom in nine of ten, but about one magnetic run in fifty ended in another state."}, "notes": ["A learned potential took the relaxation's first steps, and DFT finished it. No distortion of lower symmetry was looked for, except any that an order of spins or orbitals brings, so the crystal may be unstable against one.", "The hull is built from a list of measured and predicted phases of these elements, in the same method. Most of those were relaxed by a learned potential and then loosely by DFT, which in a few left the potential's cell as it was.", "In our tests the cohesive energies of 22 transition metals missed by 0.4 eV per atom on average, and a compound carries its elements' errors in proportion.", "The states at the Fermi level are averaged over about 0.1 eV.", "A label such as Sc1 counts that element's sites, in the structure's order.", "The formation energy is relative to hcp Sc (ferromagnetic in r²SCAN, unlike the real metal; the moments lower that metal by about 40 meV per Sc atom), ω-Zr (lower in r²SCAN than its usual form) and ferromagnetic fcc Ni.", "Our list of phases has no other structure of this formula, so none was compared."], "values": {"formation_energy_eV_per_atom": -0.44, "energy_above_hull_meV_per_atom": 23, "cohesive_energy_eV_per_atom": 4.99, "band_gap_eV": 0.0, "states_at_fermi_level_per_eV_per_atom": 0.68, "unenhanced_sommerfeld_coefficient_mJ_per_K2_per_mol_of_atoms": 1.6, "density_g_per_cm3": 6.05, "volume_Å3_per_atom": 15.81, "magnetic_order": "none", "dimensions_of_bonding": 3, "is_polar": false, "nearest_neighbours_Å": {"Zr–Ni": 2.68, "Sc–Ni": 2.7}, "neighbours": {"Sc1": "8 Ni (6 at 2.76 and 2 at 2.81 Å) and 6 Sc at 3.13 Å", "Sc2": "8 Ni at 2.70 to 2.78 Å, 3 Sc at 3.13 Å and 3 Zr at 3.19 Å", "Zr": "8 Ni (2 at 2.68 and 6 at 2.71 Å) and 6 Sc at 3.19 Å", "Ni1": "3 Zr at 2.71 Å, 5 Sc (1 at 2.72, 3 at 2.78 and 1 at 2.81 Å) and 6 Ni (3 at 3.08 and 3 at 3.17 Å)", "Ni2": "1 Zr at 2.68 Å, 7 Sc (3 at 2.70, 1 at 2.75 and 3 at 2.76 Å) and 6 Ni (3 at 3.17 and 3 at 3.24 Å)"}, "lowest_mixture_of_other_formulas": [{"formula": "ScNi", "space_group": "Pm-3m", "share_of_atoms": 0.75, "formation_energy_eV_per_atom": -0.466, "structure_is_from": "the Materials Project"}, {"formula": "ZrNi", "space_group": "Cmcm", "share_of_atoms": 0.25, "formation_energy_eV_per_atom": -0.456, "structure_is_from": "the Materials Project"}], "energy_above_that_mixture_meV_per_atom": 23}, "structure": {"cell": {"a": 4.47, "c": 21.933}, "sites": [["Sc", "3a", 0, 0, 0], ["Sc", "6c", 0, 0, 0.2525], ["Zr", "3b", 0, 0, 0.5], ["Ni", "6c", 0, 0, 0.1283], ["Ni", "6c", 0, 0, 0.3778]], "relaxed_in": "r²SCAN", "before_relaxation": {"source": "a calculated one from the Alexandria database", "space_group": "R-3m", "cell": {"a": 4.505, "c": 22.037}, "sites": [["Sc", "3a", 0, 0, 0], ["Sc", "6c", 0, 0, 0.2522], ["Zr", "3b", 0, 0, 0.5], ["Ni", "6c", 0, 0, 0.1276], ["Ni", "6c", 0, 0, 0.3775]]}}, "notes_on_the_results": {"notes": ["The relaxed crystal is itself among the listed phases, one from Alexandria.", "No lower state came from starting with parallel or opposed spins."]}, "run_times": {"relaxation_and_ground_state": ["The learned potential PET-OMat, first guess at the structure, which DFT may not use (8 atoms): 10 s on 4 vCPUs (AMD EPYC).", "r²SCAN single point, 20 runs: from 13 s (8 atoms, 256 k-points, light settings) to 52 s (16 atoms, 128 k-points, spin-polarised, light settings) on 4 vCPUs (Intel Xeon), summing to 9.0 min.", "r²SCAN relaxation (8 atoms, 338 k-points, 4 steps): 22 s on 4 vCPUs (Intel Xeon).", "r²SCAN relaxation (8 atoms, 864 k-points, 4 steps): 29 s on 16 vCPUs (Intel Xeon).", "r²SCAN single point with band energies (8 atoms, 392 k-points, bands at 180 k-points): 16 s on 16 vCPUs (Intel Xeon).", "Together these used 50 vCPU-minutes."]}}